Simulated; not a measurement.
{"series": "elimination from an adsorbed fragment, as the site's atoms change (reaction: AsH₂* + H* → AsH* + H₂(g); crystal: Si; face: (001)-2×1; cover of the other sites: H; site: the two atoms of one dimer)", "what_changes": "the site's atoms", "about": "These values are gathered from the members' own records, and the series may have further members that aren't given here. A pair of members is compared in the methods that have both. The methods disagree on it if two put it in opposite orders, each by more than any stated margin, and it's otherwise too close to tell if one is within that margin. Signs are counted likewise. A percentage is null where the mean size is within the margin. Agreement between methods doesn't show that they're right.", "quantities": [{"quantity": "the barrier from the lowest earlier minimum on the surface to the saddle, in eV", "methods_and_checks": [{"for": ["at the two atoms of one dimer (Ge–AsH₂ and Ge–H)"], "about": "Plane-wave PAW DFT on slabs in the DFT code, with no zero-point terms. A learned potential proposed the structures, r²SCAN+rVV10 converged them, and any other method is a single point on those. This sort of step hasn't been checked against measurements. Where 17 of our saddles' energies from the gas were set against experiments, mostly for small molecules on silicon and metals, r²SCAN+rVV10 was off by 0.38 eV on average (70% of their mean size), and too low in 16. On the same structures the error was 0.30 eV (55%) in rev-vdW-DF2, 0.28 eV (51%) in RPBE. RPBE has no dispersion term, so can put a state that dispersion binds, as it does a large adsorbed molecule, far too high. The methods' agreement is therefore also counted without it."}, {"for": ["at the two atoms of one dimer (Si–AsH₂ and Si–H)"], "about": "Plane-wave PAW DFT on slabs in the DFT code, with no zero-point terms. A learned potential proposed the structures, r²SCAN+rVV10 converged them, and any other method is a single point on those. This sort of step hasn't been checked against measurements. Where 17 of our saddles' energies from the gas were set against experiments, mostly for small molecules on silicon and metals, r²SCAN+rVV10 was off by 0.38 eV on average (70% of their mean size), and too low in 16. On the same structures the error was 0.30 eV (55%) in rev-vdW-DF2, 0.28 eV (51%) in RPBE. RPBE has no dispersion term, so can put a state that dispersion binds, as it does a large adsorbed molecule, far too high. The methods' agreement is therefore also counted without it. A value “on a cluster” is a hybrid's on the slab, corrected to the named method on a cluster that is cut from it, and so isn't independent of that hybrid's."}], "members": [{"member": "at the two atoms of one dimer (Ge–AsH₂ and Ge–H)", "note": "Its own record lists a doubt.", "r²SCAN+rVV10": 1.8, "HSE06-D3(BJ)": 1.86, "rev-vdW-DF2": 1.56, "RPBE": 1.6}, {"member": "at the two atoms of one dimer (Si–AsH₂ and Si–H)", "note": "Its own record lists a doubt.", "r²SCAN+rVV10": 2.49, "CCSD(T) on a cluster": 2.61, "HSE06-D3(BJ)": 2.51, "rev-vdW-DF2": 2.25, "RPBE": 2.28, "ωB97M-V on a cluster": 2.53}], "agreement": {"margin": 0.03, "all methods but RPBE and CCSD(T) on a cluster and ωB97M-V on a cluster": {"on_each_member's_sign": {"agree": 2, "disagree": 0}, "on_each_pair's_order": {"agree": 1, "disagree": 0}}, "all methods": {"on_each_member's_sign": {"agree": 2, "disagree": 0}, "on_each_pair's_order": {"agree": 1, "disagree": 0}}, "HSE06-D3(BJ) against r²SCAN+rVV10": {"on_each_member's_sign": {"agree": 2, "disagree": 0}, "on_each_pair's_order": {"agree": 1, "disagree": 0}, "mean_difference": 0.04, "mean_absolute_difference_as_percent_of_the_mean_size": 1.9, "mean_absolute_difference_in_changes_between_members_as_percent_of_their_mean_size": 5.8}, "rev-vdW-DF2 against r²SCAN+rVV10": {"on_each_member's_sign": {"agree": 2, "disagree": 0}, "on_each_pair's_order": {"agree": 1, "disagree": 0}, "mean_difference": -0.24, "mean_absolute_difference_as_percent_of_the_mean_size": 11.2, "mean_absolute_difference_in_changes_between_members_as_percent_of_their_mean_size": 0.0}, "RPBE against r²SCAN+rVV10": {"on_each_member's_sign": {"agree": 2, "disagree": 0}, "on_each_pair's_order": {"agree": 1, "disagree": 0}, "mean_difference": -0.205, "mean_absolute_difference_as_percent_of_the_mean_size": 9.6, "mean_absolute_difference_in_changes_between_members_as_percent_of_their_mean_size": 1.4}}}, {"quantity": "the largest rise on the whole way from the reactants to the products, any desorption included, in eV", "methods_and_checks": [{"for": ["at the two atoms of one dimer (Ge–AsH₂ and Ge–H)"], "about": "Plane-wave PAW DFT on slabs in the DFT code, with no zero-point terms. A learned potential proposed the structures, r²SCAN+rVV10 converged them, and any other method is a single point on those. This sort of step hasn't been checked against measurements. Where 17 of our saddles' energies from the gas were set against experiments, mostly for small molecules on silicon and metals, r²SCAN+rVV10 was off by 0.38 eV on average (70% of their mean size), and too low in 16. On the same structures the error was 0.30 eV (55%) in rev-vdW-DF2, 0.28 eV (51%) in RPBE. RPBE has no dispersion term, so can put a state that dispersion binds, as it does a large adsorbed molecule, far too high. The methods' agreement is therefore also counted without it."}, {"for": ["at the two atoms of one dimer (Si–AsH₂ and Si–H)"], "about": "Plane-wave PAW DFT on slabs in the DFT code, with no zero-point terms. A learned potential proposed the structures, r²SCAN+rVV10 converged them, and any other method is a single point on those. This sort of step hasn't been checked against measurements. Where 17 of our saddles' energies from the gas were set against experiments, mostly for small molecules on silicon and metals, r²SCAN+rVV10 was off by 0.38 eV on average (70% of their mean size), and too low in 16. On the same structures the error was 0.30 eV (55%) in rev-vdW-DF2, 0.28 eV (51%) in RPBE. RPBE has no dispersion term, so can put a state that dispersion binds, as it does a large adsorbed molecule, far too high. The methods' agreement is therefore also counted without it. A value “on a cluster” is a hybrid's on the slab, corrected to the named method on a cluster that is cut from it, and so isn't independent of that hybrid's."}], "members": [{"member": "at the two atoms of one dimer (Ge–AsH₂ and Ge–H)", "note": "Its own record lists a doubt.", "r²SCAN+rVV10": 1.8, "HSE06-D3(BJ)": 1.86, "rev-vdW-DF2": 1.67, "RPBE": 1.6}, {"member": "at the two atoms of one dimer (Si–AsH₂ and Si–H)", "note": "Its own record lists a doubt.", "r²SCAN+rVV10": 2.49, "CCSD(T) on a cluster": 2.61, "HSE06-D3(BJ)": 2.51, "rev-vdW-DF2": 2.25, "RPBE": 2.28, "ωB97M-V on a cluster": 2.53}], "agreement": {"margin": 0.03, "all methods but RPBE and CCSD(T) on a cluster and ωB97M-V on a cluster": {"on_each_member's_sign": {"agree": 2, "disagree": 0}, "on_each_pair's_order": {"agree": 1, "disagree": 0}}, "all methods": {"on_each_member's_sign": {"agree": 2, "disagree": 0}, "on_each_pair's_order": {"agree": 1, "disagree": 0}}, "HSE06-D3(BJ) against r²SCAN+rVV10": {"on_each_member's_sign": {"agree": 2, "disagree": 0}, "on_each_pair's_order": {"agree": 1, "disagree": 0}, "mean_difference": 0.04, "mean_absolute_difference_as_percent_of_the_mean_size": 1.9, "mean_absolute_difference_in_changes_between_members_as_percent_of_their_mean_size": 5.8}, "rev-vdW-DF2 against r²SCAN+rVV10": {"on_each_member's_sign": {"agree": 2, "disagree": 0}, "on_each_pair's_order": {"agree": 1, "disagree": 0}, "mean_difference": -0.185, "mean_absolute_difference_as_percent_of_the_mean_size": 8.6, "mean_absolute_difference_in_changes_between_members_as_percent_of_their_mean_size": 15.9}, "RPBE against r²SCAN+rVV10": {"on_each_member's_sign": {"agree": 2, "disagree": 0}, "on_each_pair's_order": {"agree": 1, "disagree": 0}, "mean_difference": -0.205, "mean_absolute_difference_as_percent_of_the_mean_size": 9.6, "mean_absolute_difference_in_changes_between_members_as_percent_of_their_mean_size": 1.4}}}, {"quantity": "the reaction energy, in eV", "methods_and_checks": [{"for": ["at the two atoms of one dimer (Ge–AsH₂ and Ge–H)"], "about": "Plane-wave PAW DFT on slabs in the DFT code, with no zero-point terms. A learned potential proposed the structures, r²SCAN+rVV10 converged them, and any other method is a single point on those. This sort of step hasn't been checked against measurements. Where 17 of our saddles' energies from the gas were set against experiments, mostly for small molecules on silicon and metals, r²SCAN+rVV10 was off by 0.38 eV on average (70% of their mean size), and too low in 16. On the same structures the error was 0.30 eV (55%) in rev-vdW-DF2, 0.28 eV (51%) in RPBE. RPBE has no dispersion term, so can put a state that dispersion binds, as it does a large adsorbed molecule, far too high. The methods' agreement is therefore also counted without it."}, {"for": ["at the two atoms of one dimer (Si–AsH₂ and Si–H)"], "about": "Plane-wave PAW DFT on slabs in the DFT code, with no zero-point terms. A learned potential proposed the structures, r²SCAN+rVV10 converged them, and any other method is a single point on those. This sort of step hasn't been checked against measurements. Where 17 of our saddles' energies from the gas were set against experiments, mostly for small molecules on silicon and metals, r²SCAN+rVV10 was off by 0.38 eV on average (70% of their mean size), and too low in 16. On the same structures the error was 0.30 eV (55%) in rev-vdW-DF2, 0.28 eV (51%) in RPBE. RPBE has no dispersion term, so can put a state that dispersion binds, as it does a large adsorbed molecule, far too high. The methods' agreement is therefore also counted without it. A value “on a cluster” is a hybrid's on the slab, corrected to the named method on a cluster that is cut from it, and so isn't independent of that hybrid's."}], "members": [{"member": "at the two atoms of one dimer (Ge–AsH₂ and Ge–H)", "note": "Its own record lists a doubt.", "r²SCAN+rVV10": 0.85, "HSE06-D3(BJ)": 0.93, "rev-vdW-DF2": 0.73, "RPBE": 0.69}, {"member": "at the two atoms of one dimer (Si–AsH₂ and Si–H)", "note": "Its own record lists a doubt.", "r²SCAN+rVV10": 0.93, "CCSD(T) on a cluster": 1.02, "HSE06-D3(BJ)": 1.0, "rev-vdW-DF2": 0.85, "RPBE": 0.78, "ωB97M-V on a cluster": 1.08}], "agreement": {"margin": 0.03, "all methods but RPBE and CCSD(T) on a cluster and ωB97M-V on a cluster": {"on_each_member's_sign": {"agree": 2, "disagree": 0}, "on_each_pair's_order": {"agree": 1, "disagree": 0}}, "all methods": {"on_each_member's_sign": {"agree": 2, "disagree": 0}, "on_each_pair's_order": {"agree": 1, "disagree": 0}}, "HSE06-D3(BJ) against r²SCAN+rVV10": {"on_each_member's_sign": {"agree": 2, "disagree": 0}, "on_each_pair's_order": {"agree": 1, "disagree": 0}, "mean_difference": 0.075, "mean_absolute_difference_as_percent_of_the_mean_size": 8.4, "mean_absolute_difference_in_changes_between_members_as_percent_of_their_mean_size": 12.5}, "rev-vdW-DF2 against r²SCAN+rVV10": {"on_each_member's_sign": {"agree": 2, "disagree": 0}, "on_each_pair's_order": {"agree": 1, "disagree": 0}, "mean_difference": -0.1, "mean_absolute_difference_as_percent_of_the_mean_size": 11.2, "mean_absolute_difference_in_changes_between_members_as_percent_of_their_mean_size": 50.0}, "RPBE against r²SCAN+rVV10": {"on_each_member's_sign": {"agree": 2, "disagree": 0}, "on_each_pair's_order": {"agree": 1, "disagree": 0}, "mean_difference": -0.155, "mean_absolute_difference_as_percent_of_the_mean_size": 17.4, "mean_absolute_difference_in_changes_between_members_as_percent_of_their_mean_size": 12.5}}}]}